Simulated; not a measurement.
{"formula": "Y2ZrInN", "space_group": "P4/mmm", "property": "orbital make-up of the electronic states", "method": {"name": "r²SCAN, with Löwdin's projections of the states", "program": "our DFT code", "known_error": "In our tests on 61 crystals, our DFT code and VASP agreed within 0.05 eV on a centre and 1 point on a share nine times in ten, but another choice of orbitals often changes a share by 10 to 60% of itself, and typically moves a centre by 0.1 eV, or by 0.3 for an early metal's d and 0.7 for a metal's p."}, "notes": ["Our DFT code projects the states on free atoms' orbitals, made orthogonal by Löwdin's method, and our own script averages over energy, so counts and shares are approximate.", "A shell's centre is the mean energy of the middle 80% of its filled states, over all its element's atoms, and its marks are the means around their 10% and 90% points. Its count includes its share of the bonds, so a formally empty shell has one too.", "What a shell has below the lowest energy that is counted, as in the 2s bands of N, O and F, is left out, so its count can be short.", "Energies are from the Fermi level, and states are counted down to −12 eV, or −17 for In 5s. A shell may have gaps between its marks, so its centre is a mean and needn't be a level. Weight in a distant band can pull a mark far out, and the centre too.", "Densities of states are of both spins, and are converged to about 5%, except beside narrow peaks and in dips. Those at the Fermi level are averaged over about 0.1 eV, so beside a steep edge they take in its tail.", "The rest of the states lies in shells that aren't named, such as most elements' outer s, or in no orbital, as between the atoms. Most metals' empty p shells aren't projected on, so their neighbours' counts and shares take in part of that weight.", "The d shell of Y is wide enough to take in part of the neighbours' states, so its weight in the filled states and at the Fermi level can be too high.", "These states are calculated without spin–orbit coupling, which would split In 5p.", "The remaining notes are on the crystal's structure and ground state.", "r²SCAN can give a metal moments that are too large, or that the real one lacks, and can choose the wrong order."], "structure": {"cell": {"a": 4.839, "c": 4.474}, "sites": [["Y", "2e", 0, 0.5, 0.5], ["Zr", "1a", 0, 0, 0], ["In", "1c", 0.5, 0.5, 0], ["N", "1b", 0, 0, 0.5]], "relaxed_in": "r²SCAN", "starting_structure": "a calculated one from the Alexandria database"}, "values": {"filled_shells": {"Y 4d": {"electrons_per_atom": 1.9, "centre_eV": -2.33, "lower_mark_eV": -5.5, "upper_mark_eV": -0.4}, "Zr 4d": {"electrons_per_atom": 2.8, "centre_eV": -2.03, "lower_mark_eV": -5.2, "upper_mark_eV": -0.3}, "In 5s": {"electrons_per_atom": 1.1, "centre_eV": -6.12, "lower_mark_eV": -6.8, "upper_mark_eV": -4.6}, "In 5p": {"electrons_per_atom": 2.5, "centre_eV": -2.02, "lower_mark_eV": -3.4, "upper_mark_eV": -1.2}, "N 2p": {"electrons_per_atom": 4.1, "centre_eV": -4.34, "lower_mark_eV": -5.5, "upper_mark_eV": -3.2}}, "states_at_the_fermi_level_per_eV_per_atom": 0.38, "mean_states_per_eV_per_atom_in_ranges_from_the_fermi_level": {"−1.5 to 0 eV": 0.45, "−0.3 to 0 eV": 0.44, "0 to 0.3 eV": 0.5, "0 to 1.5 eV": 0.76}, "shares_at_the_fermi_level_percent": {"Y 4d": 52, "Zr 4d": 38, "In 5p": 3, "N 2p": 2, "the rest": 6}, "states_at_the_fermi_level_per_eV_per_atom_of_its_element": {"Y 4d": 0.5, "Zr 4d": 0.72, "In 5s": 0.005, "In 5p": 0.05, "N 2p": 0.045}}, "ground_state": {"method": "r²SCAN", "program": "our DFT code", "energy_above_hull_meV_per_atom": 65, "magnetic_order": "antiferromagnetic"}, "notes_on_the_results": {"notes": ["Within 1.5 eV of the Fermi level the density of states, per eV and atom and averaged over about 0.1 eV, is highest (1.26) at +1.15 eV. Within 1.5 eV of the Fermi level it is lowest (0.24) at −0.90 eV."]}, "run_times": {"this_property": ["Our DFT code, r²SCAN single point with density of states (10 atoms, 200 k-points, 1,500-point k-mesh for the density of states, spin-polarised): 26 s on 16 vCPUs (AMD EPYC)."]}}